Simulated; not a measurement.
{"property": "capture of carriers at a defect's level", "host": "wurtzite AlN", "formula": "AlN", "space_group": "P6_3mc", "defect": "Pt on a site of Al", "symbol": "Pt_Al", "level": "(+2/+1)", "series": ["Capture at the levels of Pt_Al in wurtzite AlN", "Capture at the (+2/+1) level of Pt_Al in wurtzite AlN, alone and with a neighbouring defect", "Capture at the (+2/+1) level of defects on a site of Al in wurtzite AlN", "Capture at the (+2/+1) level of Pt on a cation's site, in several hosts"], "method": "Every value is calculated by DFT, and not measured, in our plane-wave PAW DFT code. Each is under its method's name: the screened hybrid HSE06; DD-r²SCAN, which is r²SCAN with a share of 1/ε∞ = 0.236 of unscreened exact exchange; the middle-range hybrid HISS; or plain r²SCAN, whose gap is too narrow. The cell has 160 sites, on r²SCAN's lattice, with one mean-value k-point and smooth cutoffs centred on 480 eV (HSE06 and HISS) and 570 eV (DD-r²SCAN and r²SCAN). Each charge's start came from a search of many sites, shapes and spins in r²SCAN and HSE06. HSE06 relaxed those starts. To find two states that a downhill path joins, one charge's structure is then given the other charge and relaxed. Each method relaxed both states at those spins, and followed each along the line through the minima, with closed shells kept unpolarised. Lower electronic states were searched for at both minima's structures, and not at the other points. The points take a looser SCF tolerance than the default, which moved a test's energy by under 0.2 meV. Where the carrier leaves its orbital on the defect, the difference of the two curves is extended as a straight line. Levels have Kumagai and Oba's correction (Phys. Rev. B 89, 195205), and count from that method's own band edges. The ions beyond the cell are added, as a second vibration that a point charge displaces, to the relaxation energies, Huang–Rhys factors, light, barriers and cross-sections. Cross-sections follow Alkauskas, Yan and Van de Walle (Phys. Rev. B 90, 075202), on each method's anharmonic curves. All take HSE06's electron–phonon coupling with the bands within 26 meV of the edge, uncorrected for the cell's charge, and a point charge's Sommerfeld factor at HSE06's harmonic mean mass. That analysis is by our own code. There is no spin–orbit coupling, dispersion term, vibrational entropy or narrowing of the gap by vibrations.", "lab_check": {"result": "This kind missed most of the marks that were set before it was compared with measurements. Only its levels passed. The figures are HSE06's, mostly for Si, Ge and GaN, and no gate oxide or silicon nitride was checked.", "levels": "Passed in HSE06 and DD-r²SCAN, and missed in the other two. 55 of 57 were found, and missed by 0.13 eV on average (10% of the gap), and by up to 0.67. DD-r²SCAN's missed by 0.13, HISS's by 0.18 and r²SCAN's by 0.28. Differences within a host missed by 0.14 eV, which is 90% of their mean size, though those over 0.2 eV had the right sign in 93% of pairs. The only three in oxides (Ga₂O₃ and ZnO) were all about 0.4 eV too shallow (34 to 71% of their depth). HSE06's gaps of GaN and AlN are 8% too narrow, and the other hybrids' 5 to 16% too wide. Oxides' gaps may be further off.", "relaxation_energies": "Missed. 20 were too large by 0.17 eV on average (53% of the measured mean), as an offset and not a factor, and the other hybrids' were larger still. In GaN about 0.07 eV of that comes from how the measured ones are defined. Changes within a host were good to 28%, and those over 0.1 eV had the right sign in 96% of pairs. Ten phonon energies were 37% too low, largely as they leave out the ions beyond the cell.", "light": "Missed. All 16 energies were too low, by 0.45 eV on average (17%; DD-r²SCAN's missed by 12% and HISS's by 11%) and by up to 1.3 in ZnO, though changes over 0.2 eV within a host all had the right sign. Ten widths in GaN were within 11% on average, but their order was unreliable.", "cross_sections": "Missed badly. 30 of 44 got a value. The 16 that release under three times their relaxation energy were off by a median factor of 10, and by up to 10⁵. The other 14 were off by a median factor of about 6,000, and by up to 10¹⁰ or more, nearly all too low, as were all 7 at attractive centres.", "barriers": "Missed. The cross-sections' own had a value for only 11, which missed by 0.02 eV on average, or as much as their size. Of the 16 classical barriers on the curves, 8 were under 0.1 eV, and the rest were 0.12 to 2.3 eV. So a high barrier or a small cross-section here doesn't show that the real capture is slow."}, "known_error": "A random sample, of 69 levels of 25 defects, was repeated in HSE06 in a cell about twice as large, at one k-point. In gaps over 2 eV the levels moved by 0.3% of the gap on average, the relaxation energies by 1.5% of their mean and the barriers by 5% of theirs. In narrower gaps those were 1.3%, 7% and 27%, the last mostly in a few cases. Cross-sections typically moved under twofold, but at worst by over 10⁵ (in Ge). By the later, fuller set of those repeats, about one in nine distances between the minima, and one in seven Huang–Rhys factors, moved by 10% or more. Searching 26 crossings in all coordinates changed their barriers by about 20% of their mean, and lowered 5 by over 0.1 eV. In a small cell, VASP's HSE06 repeated 172 sums of the two relaxation energies to 0.3% of their mean in the wider gaps, and to 0.5% in the narrower. In one more it ended in another electronic state, and was 55% higher. A barrier that rests on an extended curve is rough. Searching 47 defects again, with three times the random moves, found a state that was over 0.1 eV lower at 5 of their 154 stable charges (3%), all in oxides.", "definitions": "Q is the mass-weighted distance along the straight line from the higher charge's minimum (x = 0) to the lower's (x = 1). A charge's relaxation energy is its energy at the other's structure above its own minimum. Its phonon energy is from the cell's curvature along Q about that minimum, and its Huang–Rhys factor counts the phonons in its relaxation. A barrier on the curves is the least classical energy at which the two states meet, with the carrier at its band's edge. Tunnelling or a crossing off the line can make a real activation energy far lower, and a repulsive centre's field adds to it. Marcus's is (released − λ)²/4λ, for the mean relaxation energy λ, where the two are within twofold. A capture is inverted if it releases more than the final charge's relaxation energy. Light's energies are vertical ones, between the level and that band's edge. They're given where they lie in the gap and both charges keep the carrier on the defect, and don't show that it glows. A width is at half height, for a Gaussian. It takes one vibration along the line for all those in the cell, and so is narrower than they would give wherever soft and stiff ones both take part. A cross-section is for direct capture by many phonons alone, into one final structure, and is the coefficient over √(3kT/m), with the density-of-states mass. It leaves out capture through excited or hydrogen-like states, other vibrations, Auger capture and light, so a real one can be far larger. The carrier is taken to be in its band, though many oxides trap holes by themselves. A host's atom between the sites, with an empty site beside it, has sometimes just swung aside by about 1 Å, with its bonds whole. A small v is a vacancy.", "band_gap_eV": {"HSE06": 5.59, "DD-r²SCAN": 6.65, "HISS": 6.62, "r²SCAN": 4.91}, "level_above_valence_band_eV": {"HSE06": 0.67, "DD-r²SCAN": 1.03, "HISS": 0.92, "r²SCAN": 0.27}, "distance_between_the_minima_u½Å": {"HSE06": 1.4, "DD-r²SCAN": 1.42, "HISS": 1.4, "r²SCAN": 1.35}, "longest_move_of_an_atom_Å": {"HSE06": 0.12, "DD-r²SCAN": 0.12, "HISS": 0.13, "r²SCAN": 0.11}, "part_of_each_relaxation_energy_from_ions_beyond_the_cell_eV": 0.2, "states": [{"charge": 2, "net_spin_μB": 1, "structure_in_HSE06": "One Pt lies on a 4-fold site of Al, with 4 N at 1.97 to 2.03 Å.", "relaxation_energy_eV": {"HSE06": 0.61, "DD-r²SCAN": 0.64, "HISS": 0.68, "r²SCAN": 0.54}, "phonon_energy_meV": {"HSE06": 43, "DD-r²SCAN": 44, "HISS": 46, "r²SCAN": 40}, "Huang_Rhys_factor": {"HSE06": 11.0, "DD-r²SCAN": 12.0, "HISS": 12.0, "r²SCAN": 10.0}}, {"charge": 1, "net_spin_μB": 2, "structure_in_HSE06": "One Pt lies on a 4-fold site of Al, with 4 N at 2.03 to 2.05 Å.", "relaxation_energy_eV": {"HSE06": 0.68, "DD-r²SCAN": 0.7, "HISS": 0.75, "r²SCAN": 0.6}, "phonon_energy_meV": {"HSE06": 45, "DD-r²SCAN": 46, "HISS": 48, "r²SCAN": 43}, "Huang_Rhys_factor": {"HSE06": 12.0, "DD-r²SCAN": 13.0, "HISS": 13.0, "r²SCAN": 11.0}}], "electron_capture": {"reaction": "Pt_Al(+2) + e⁻ → Pt_Al(+1)", "centre": "attractive", "energy_released_eV": {"HSE06": 4.93, "DD-r²SCAN": 5.62, "HISS": 5.69, "r²SCAN": 4.64}, "barrier_rests_on_an_extended_curve_in": "HSE06, DD-r²SCAN, HISS and r²SCAN", "barrier_on_the_curves_eV": {"HSE06": "over 2.5", "DD-r²SCAN": "over 2.5", "HISS": "over 2.5", "r²SCAN": "over 2.5"}, "Marcus's_barrier_eV": {"HSE06": "over 2.5", "DD-r²SCAN": "over 2.5", "HISS": "over 2.5", "r²SCAN": "over 2.5"}, "emitted_light_eV": {"HSE06": 4.25, "DD-r²SCAN": 4.92, "HISS": 4.95, "r²SCAN": 4.04}, "its_width_at_0_K_eV": {"HSE06": 0.5, "DD-r²SCAN": 0.51, "HISS": 0.53, "r²SCAN": 0.48}, "absorbed_light_that_frees_the_carrier_eV": {"HSE06": 5.54, "DD-r²SCAN": 6.26, "HISS": 6.38}, "doubts_on_the_cross_section": "In HSE06 the capture releases over three times its relaxation energy, where one vibration gives far too little, and other routes usually take over. An attractive centre often captures much faster through its hydrogen-like states.", "direct_multiphonon_cross_section_at_300_K_cm²": {"HSE06": "under 1e-24", "DD-r²SCAN": "under 1e-24", "HISS": "under 1e-24", "r²SCAN": "under 1e-24"}, "in_HSE06": {"coupling_eV_per_u½Å": 0.009, "coupling_taken_at": "Pt_Al(+1)", "Sommerfeld_factor_at_300_K": 22.0}}, "hole_capture": {"reaction": "Pt_Al(+1) + h⁺ → Pt_Al(+2)", "centre": "repulsive", "energy_released_eV": {"HSE06": 0.67, "DD-r²SCAN": 1.03, "HISS": 0.92, "r²SCAN": 0.27}, "barrier_rests_on_an_extended_curve_in": "HSE06, DD-r²SCAN and HISS", "barrier_on_the_curves_eV": {"HSE06": 0.0, "DD-r²SCAN": 0.07, "HISS": 0.02, "r²SCAN": 0.04}, "Marcus's_barrier_eV": {"HSE06": 0.0, "DD-r²SCAN": 0.05, "HISS": 0.02, "r²SCAN": 0.04}, "emitted_light_eV": {"HSE06": 0.06, "DD-r²SCAN": 0.39, "HISS": 0.24}, "absorbed_light_that_frees_the_carrier_eV": {"HSE06": 1.35, "DD-r²SCAN": 1.73, "HISS": 1.67, "r²SCAN": 0.87}, "doubts_on_the_cross_section": "The coupling along the line is very weak, as it is where symmetry forbids it, so other vibrations, or a band just past the edge, may carry the capture.", "direct_multiphonon_cross_section_at_300_K_cm²": {"HSE06": 1.7e-21, "DD-r²SCAN": 5.1e-22, "HISS": 1.1e-21, "r²SCAN": 5.1e-22}, "its_range_among_the_hybrids_in_decades": 0.5, "in_HSE06": {"coupling_eV_per_u½Å": 0.0005, "coupling_taken_at": "Pt_Al(+2)", "Sommerfeld_factor_at_300_K": 0.0011, "coefficient_at_300_K_cm³_per_s": 1.6e-14, "cross_section_cm²": {"150 K": 2.3e-22, "450 K": 4e-21}, "its_activation_energy_near_300_K_eV": 0.06}}, "agreement_between_methods": {"the_level_lies": {"in the gap's lower half": "HSE06, DD-r²SCAN, HISS and r²SCAN"}, "the_lower_barrier_on_the_curves_is": {"the hole's": "HSE06, DD-r²SCAN, HISS and r²SCAN"}, "the_electron's_capture_is": {"inverted": "HSE06, DD-r²SCAN, HISS and r²SCAN"}, "the_hole's_capture_is": {"inverted": "HSE06, DD-r²SCAN and HISS", "not inverted": "r²SCAN"}, "range_of_λ_among_the_hybrids_as_percent_of_its_mean": 10}, "atoms_in_HSE06": {"orbital_that_takes_the_carrier": "By Löwdin's projections at x = 0.5 and one k-point, which can make like atoms differ, it has 36% on Pt1 (mostly d), 22% on N2 (mostly p), 18% on N3 (mostly p) and 6% on N1 (mostly p), and 1% on the half of the atoms that is furthest from the defect.", "bonds_and_near_distances_that_change_most_Å_from_+2_to_+1": ["N3–Al2 1.963 → 1.877", "N2–Al3 1.962 → 1.877", "N1–Pt1 1.969 → 2.045", "N2–Pt1 1.969 → 2.045", "N3–Pt1 1.971 → 2.044", "Al1–N1 1.922 → 1.879"], "columns": "atom | place at x = 0, in Å from the defect's middle | move to x = 1, in Å | moments at x = 0 and 1, in μB | Bader charges likewise", "nearest_atoms": ["Pt1 | 0.00 0.00 0.00 | -0.01 -0.06 0.05 | 0.41 0.90 | 1.07 0.90", "N1 | -0.02 1.93 -0.39 | 0.01 0.01 0.00 | 0.18 0.24 | -1.87 -1.97", "N2 | -1.62 -1.05 -0.38 | -0.12 -0.01 -0.01 | 0.10 0.25 | -1.78 -1.97", "N3 | 1.61 -1.07 -0.38 | 0.10 0.01 0.00 | 0.12 0.24 | -1.80 -1.97", "N4 | -0.01 -0.04 2.03 | 0.00 -0.02 0.04 | 0.02 0.03 | -1.82 -1.87", "Al1 | 1.61 2.71 0.26 | -0.02 -0.02 -0.02 | 0.01 0.02 | 2.48 2.48", "Al2 | 3.16 -0.04 0.26 | 0.00 0.00 -0.01 | 0.01 0.02 | 2.48 2.48", "Al3 | -3.17 -0.03 0.26 | -0.01 -0.01 -0.01 | 0.01 0.02 | 2.48 2.48"]}, "curves_in_HSE06": {"columns": "x | Q in u½Å | the cell's energy in eV above its own minimum, of Pt_Al(+2) | of Pt_Al(+1). Brackets mark a point that the curve leaves out, as one charge's electrons are changing their state there or before it, and a dash one that wasn't obtained.", "points": ["-2.39 | -3.35 | 2.609 | –", "-1.77 | -2.48 | 1.407 | (3.533)", "-1.17 | -1.65 | 0.607 | 2.248", "-0.58 | -0.81 | 0.144 | 1.186", "0.00 | 0.00 | 0.000 | 0.478", "0.25 | 0.35 | 0.026 | 0.269", "0.50 | 0.70 | 0.105 | 0.120", "0.75 | 1.05 | 0.234 | 0.030", "1.00 | 1.40 | 0.414 | 0.000", "1.54 | 2.17 | (0.876) | 0.140", "2.12 | 2.98 | – | 0.599", "2.72 | 3.82 | – | 1.399", "3.34 | 4.70 | – | 2.598"]}, "host_crystal": {"primitive_cell_Å": ["3.1071 0.0000 0.0000", "-1.5536 2.6908 0.0000", "0.0000 0.0000 4.9789"], "supercell_matrix": [[-4, 0, 0], [1, -2, 2], [2, 5, 0]], "nearest_image_Å": 12.4, "means_over_directions_in_r²SCAN": {"optical_permittivity": 4.24, "static_permittivity": 8.23, "mean_longitudinal_optical_phonon_meV": 113}, "masses_of_one_band_and_valley_in_HSE06": {"electron": {"density_of_states": 0.3, "harmonic_mean": 0.3}, "hole": {"density_of_states": 1.6, "harmonic_mean": 0.64}}}, "run_times": ["HSE06 relaxation and search for lower electronic states in our DFT code, 3 runs (160 atoms): 21 to 42 s each on one H100.", "HSE06 in our DFT code: both charges' relaxations, the points of both curves, and the searches for lower electronic states (160 atoms): 168 s on one H100.", "HSE06 relaxation of the perfect supercell, and band edges in the primitive cell, in our DFT code (160 atoms): 16 s on one H200.", "HSE06 electron–phonon couplings with the band edges in our DFT code (160 atoms): 110 s on one H100.", "DD-r²SCAN in our DFT code: both charges' relaxations, the points of both curves, and the searches for lower electronic states (160 atoms): 310 s on one H100.", "DD-r²SCAN relaxation of the perfect supercell, and band edges in the primitive cell, in our DFT code (160 atoms): 19 s on one H100.", "HISS in our DFT code: both charges' relaxations, the points of both curves, and the searches for lower electronic states (160 atoms): 214 s on one H100.", "HISS relaxation of the perfect supercell, and band edges in the primitive cell, in our DFT code (160 atoms): 34 s on one H200.", "r²SCAN in our DFT code: both charges' relaxations, the points of both curves, and the searches for lower electronic states (160 atoms): 832 s on 32 vCPUs (AMD EPYC 9755).", "r²SCAN relaxation of the perfect supercell, and band edges in the primitive cell, in our DFT code (160 atoms): 27 s on 32 vCPUs (Intel Xeon)."]}